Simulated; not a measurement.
{"formula": "Cs2LiVI6", "space_group": "C2/m", "property": "band gap", "method": {"name": "HSE06, without phonons or spin–orbit coupling, but for the values that name the coupling", "program": "dft", "known_error": "In our tests on 44 magnetic insulators of 3d metals, HSE06 missed the measured gap, mostly an edge of absorption, by 0.7 eV on average, and was usually too wide."}, "notes": ["Whether the gap is direct is judged in the zone of the magnetic cell, which is twice as large as the crystal's primitive cell and folds its bands.", "HSE06 can hold up moments and open a false gap in a compound that is really a metal, as many with one d electron or a mixed valence are.", "That is with the moments along c, and is only an estimate, since a magnet's band edges may be other states in the two methods.", "The remaining notes are on the crystal's structure and ground state.", "r²SCAN+U+rVV10 can choose the wrong magnetic order, or give one to a crystal that really has none.", "With a U, an order of the d orbitals can distort a crystal far more than it really does."], "values": {"band_gap_eV": 1.85, "gap_type": "direct", "least_direct_gap_eV": 1.85, "band_gap_with_spin_orbit_eV": 1.77, "sizes_of_the_largest_moments_within_atomic_spheres_μB": {"V": 1.98}}, "structure": {"cell": {"a": 13.95, "b": 8.061, "c": 6.843, "beta": 90.46}, "sites": [["Cs", "4i", 0.3318, 0, 0.2548], ["Li", "2a", 0, 0, 0], ["V", "2c", 0, 0, 0.5], ["I", "4i", 0.1638, 0, 0.7393], ["I", "8j", 0.081, 0.2457, 0.2661]], "relaxed_in": "r²SCAN+U+rVV10 (U = 1 eV on V)", "starting_structure": "a calculated one, made by putting other elements into a structure from the Materials Project or the Crystallography Open Database and relaxing it with the learned potential PET-OMat"}, "ground_state": {"method": "r²SCAN+U+rVV10", "program": "dft", "energy_above_hull_meV_per_atom": 0, "band_gap_eV": 0.97, "band_gap_with_spin_orbit_eV": 0.89, "magnetic_order": "antiferromagnetic"}, "notes_on_the_results": {"notes": ["The gap with spin–orbit coupling is HSE06's, less the 0.08 eV that the coupling takes from the gap in r²SCAN+U+rVV10 on this structure.", "The remaining notes are on the crystal's structure and ground state.", "The crystal's relaxation began in space group P-3m1 with 10 atoms in the primitive cell, and didn't keep that symmetry."]}, "run_times": {"this_property": ["HSE06 single point with band energies (20 atoms, 12 k-points, bands at 7 k-points, spin-polarised): 3.0 min on 32 vCPUs (Intel Xeon)."]}}